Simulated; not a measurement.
{"formula": "TaIr", "space_group": "Pmma", "property": "optical response and colour of a metal", "method": {"name": "r²SCAN", "program": "dft", "known_error": "In our tests on 21 metals, its reflectance near 633 nm missed the measured one by 4 percentage points in the median, but by 19 to 28 in copper, TiN and AuAl₂, and in an earlier test by 38 in VN."}, "notes": ["The spectrum is that of independent particles, without local fields or spin–orbit coupling. The free electrons' damping isn't calculated, but taken as 0.1 eV. The transitions between bands are smeared by 0.1 eV, and their lifetimes, which would smooth peaks and dips, are left out.", "A reflectance is a flat surface's at normal incidence, and the colour is that of its mirror reflection in daylight. They and ε are means over polarisations. The film is free-standing and has that mean ε, and the sunlight is AM1.5G. The sphere is far smaller than the wavelength, and a value for a range is a mean over photon energy. The dip is the lowest clear local minimum from 390 to 750 nm, and its place is only rough.", "The lowest plasmon is taken as the first energy at which ε₁ rises through zero with an ε₂ under 2, or under 5 if that zero is sharp. The strongest peak of energy loss can lie far higher. Over 8 eV ε₁ often grazes zero, so the plasmon can be many eV wide, and another zero could have counted. Its energy hasn't been tested against measurement.", "The remaining notes are on the crystal's structure and ground state.", "A real form can lie above another if it is made at high pressure or temperature. DFT can also misrank two forms, as r²SCAN puts rutile above anatase, and hcp Co above bcc."], "values": {"unscreened_plasma_energy_of_free_electrons_eV": 5.42, "least_unscreened_plasma_energy_over_polarisations_eV": 4.47, "polarisation_of_plasmon_and_onset": "along b", "lowest_plasmon_eV": 14.92, "interband_onset_eV": null, "reflectance_percent": {"450 nm": 51, "550 nm": 51, "633 nm": 51, "650 nm": 51}, "permittivity_at_633_nm": {"ε1": 5.1, "ε2": 21}, "dip_in_reflectance": {"wavelength_nm": 690, "reflectance_percent": 50}, "interband_ε2": {"0.5 eV": 98, "0.75 eV": 68, "1 eV": 36, "1.25 eV": 25, "1.5 eV": 19, "2 eV": 21, "3 eV": 22, "5 eV": 15}, "colour_CIELAB": {"L*": 77, "a*": 0, "b*": 0, "C*": 1}, "sunlight_absorbed_by_an_opaque_piece_percent": 39, "daylight_through_a_10_nm_film_percent": 21, "width_of_hyperbolic_range_eV": 0.0, "absorption_of_a_small_sphere_in_water_um2_per_um3": {"400 to 700 nm": 11, "700 to 1350 nm": 5.6}, "mean_interband_ε2_from_800_to_2500_nm": 46}, "structure": {"cell": {"a": 13.768, "b": 2.863, "c": 4.826}, "sites": [["Ta", "2e", 0.25, 0, 0.055], ["Ta", "4i", 0.0858, 0, 0.6756], ["Ir", "2f", 0.25, 0.5, 0.5439], ["Ir", "4j", 0.0819, 0.5, 0.1776]], "relaxed_in": "r²SCAN", "starting_structure": "a measured one from the Crystallography Open Database"}, "ground_state": {"method": "r²SCAN", "program": "dft", "energy_above_hull_meV_per_atom": 10, "magnetic_order": "none"}, "notes_on_the_results": {"notes": ["The free electrons' plasma energy is 5.42 eV (4.5 along a, 6.3 along b and 5.3 along c). The plasmon is given for light polarised along b, where the crystal conducts best. That polarisation's ε₁ first rises through zero at 1.60 eV, but with an ε₂ of 11 that is too damped to count as a plasmon. The lowest zero that is sharp, or has little loss, is the plasmon at 14.92 eV.", "Up to 8 eV, the mean ε₂ of the transitions between bands has a local peak of 23 at 3.2 eV. For light polarised along b, the ε₂ of the transitions between bands is already over 1 at 0.3 eV, the lowest energy that is looked at, so no onset is given. A clear window, in which it stays under 1 just above the plasmon, is looked for only where the plasmon lies under 5 eV.", "At 633 nm, depending on the polarisation, it reflects 57% along a, 48% along b and 49% along c, a contrast of 8 points by the unrounded values.", "Between 0.5 and 5 eV, a small sphere of it in water absorbs with its most prominent peak at 1.56 eV, where its cross-section for each volume is 10 μm² per μm³ and ε is −2.4 + 11i for the polarisation that absorbs most. By 5 eV that cross-section has risen further, to 36. The sphere's plasmon needs ε₁ near −3.5 and a small ε₂.", "From 3.20 eV to 5.00 eV, ε₁ is negative for one polarisation and positive for another, and that is the widest of several such stretches. But to count as hyperbolic it has to be larger in size than ε₂ in both, and no such range is 0.05 eV wide. Within that stretch it comes nearest at 3.40 eV, where ε is −0.20 + 21i along a, −3.6 + 23i along b and 3.1 + 20i along c.", "The remaining notes are on the crystal's structure and ground state.", "The crystal lies 10 meV per atom above another structure of this formula, one built by analogy in space group Cmcm."]}, "run_times": {"this_property": ["r²SCAN single point with independent-particle optics (12 atoms, 336 k-points, 118 empty bands): 53 min on 4 vCPUs (Intel Xeon)."]}}